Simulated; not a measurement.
{"formula": "TlAgCeCl6", "space_group": "P-31c", "property": "electric field gradients and quadrupole couplings", "method": {"name": "r²SCAN+rVV10", "program": "dft", "known_error": "In our tests on 74 crystals, 83 quadrupole couplings of various elements lay typically 10% from the measured ones, and within 25% four times in five, though small ones can be far off."}, "notes": ["The gradients are for atoms at rest. Vzz is the tensor's principal value of largest size. A coupling is the size of eQVzz/h, for the isotope's tabulated quadrupole moment Q (Stone, IAEA, INDC(NDS)-0833, 2021).", "Spin–orbit coupling is left out, which can move the gradients at and beside Tl and Ce. In our tests it moved some heavy elements' by next to nothing, and Bi's in Bi₂Se₃ by over half.", "We haven't compared a gradient at Tl with measurement, so the known error doesn't cover it.", "The remaining notes are on the crystal's structure and ground state.", "r²SCAN+rVV10 puts Cu's and Ag's filled d levels too high, so such a compound's gap is typically 1 to 2 eV too narrow, and can close.", "With spin–orbit coupling a gap in r²SCAN+rVV10 is usually too narrow, so it needn't be nearer the real one than the gap without."], "values": {"sites": {"Tl": {"Vzz_1e21_V_per_m2": -1.7, "asymmetry": 0.0}, "Ag": {"Vzz_1e21_V_per_m2": 0.77, "asymmetry": 0.0}, "Ce": {"Vzz_1e21_V_per_m2": null}, "Cl": {"Vzz_1e21_V_per_m2": -4.59, "asymmetry": 0.44, "Vzz_axis": "at 85° to its shortest bond (to Ce)", "isotope": "35Cl", "quadrupole_coupling_size_MHz": 9.06, "highest_NQR_line_MHz": 4.67}}}, "structure": {"cell": {"a": 6.851, "c": 13.601}, "sites": [["Tl", "2b", 0, 0, 0], ["Ag", "2c", "1/3", "2/3", 0.25], ["Ce", "2d", "2/3", "1/3", 0.25], ["Cl", "12i", 0.0086, 0.3688, 0.6358]], "relaxed_in": "r²SCAN+rVV10", "starting_structure": "a calculated one from the Alexandria database"}, "ground_state": {"method": "r²SCAN+rVV10", "program": "dft", "energy_above_hull_meV_per_atom": 47, "magnetic_order": "none"}, "notes_on_the_results": {"notes": ["In 10²¹ V/m², Vzz comes out as −3.15 (asymmetry 0.00) at Ce. That isn't given as a value, since the f shell may be partly filled, and this calculation can't be relied on for which of its orbitals are filled.", "By Löwdin's projections, Cl's p orbital along the axis of Vzz holds 1.86 electrons, and the two across it 1.77 each on average. These counts move charge from anions to cations, so they compare only between sites with like neighbours, and to about 0.03 electron. In our tests an imbalance of under 0.2 electron followed the gradient poorly."]}, "run_times": {"this_property": ["r²SCAN+rVV10 single point with electric field gradients (18 atoms, 75 k-points): 63 s on 4 vCPUs (Intel Xeon).", "r²SCAN+rVV10 single point (18 atoms, 75 k-points): 69 s on 4 vCPUs (Intel Xeon).", "Together these used 8.8 vCPU-minutes."]}}